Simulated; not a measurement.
{"title": "In(CH₃)₃(g) → In(CH₃)₂* + CH₃*, at the two atoms of one dimer (bare Ge and bare Ge) on otherwise H-covered Ge(001)-2×1", "sort": "dissociative adsorption", "process": "epitaxy on Ge from the vapour, or its doping, pretreatment or contamination", "equation": "In(CH₃)₃(g) → In(CH₃)₂* + CH₃*", "surface": "H-covered Ge(001)-2×1: rows of dimers, eight to a cell. Each dangling bond bears H, except at the reacting site. The site is the two atoms of one dimer (Ge and Ge), which are bare. What it costs to uncover a site isn't counted. In the equation, * marks a group on the surface.", "molecules": ["trimethylindium"], "series": [{"series": "dissociative adsorption, as the reaction changes (crystal: Ge; face: (001)-2×1; cover of the other sites: H; at the two atoms of one dimer (bare Ge and bare Ge))", "what_changes": "the reaction", "here": "In(CH₃)₃(g) → In(CH₃)₂* + CH₃*"}, {"series": "dissociative adsorption, as the crystal changes (reaction: In(CH₃)₃(g) → In(CH₃)₂* + CH₃*; face: (001)-2×1; cover of the other sites: H; site: the two atoms of one dimer)", "what_changes": "the crystal", "here": "Ge, at the two atoms of one dimer (bare Ge and bare Ge)"}, {"series": "dissociative adsorption, as the face changes (reaction: In(CH₃)₃(g) → In(CH₃)₂* + CH₃*; crystal: Ge; cover of the other sites: H)", "what_changes": "the face", "here": "(001)-2×1, at the two atoms of one dimer (bare Ge and bare Ge)"}], "method": {"slab": "The slab has 7 atomic layers, and was built at the bulk's r²SCAN+rVV10 lattice constants. Its lowest two layers are held, as is the underside's ending of H. The top's reconstruction and cover were chosen, and weren't tested against others. For this record DFT relaxed all but the 64 held atoms of the slab's 158 (Ge₁₁₂H₄₆), in a periodic cell of 16.00 by 16.00 Å at 90° (2.56 nm²) that is 27.5 Å high.", "dft": "Plane-wave PAW DFT in our DFT code, with a cutoff of 510 eV (around which the plane waves fade out), the single k-point (0.25, 0.25), Gaussian smearing of 0.02 eV and a dipole correction. Each gas is one molecule in a box, at the same cutoff. Structures were converged on r²SCAN+rVV10's own forces, to 0.03 eV/Å unless a doubt says otherwise, by our optimiser, in which a learned potential only chooses the next point. Each energy is then a single point with a search for lower electronic states, magnetic ones included. The values in HSE06-D3(BJ), rev-vdW-DF2 and RPBE are such single points on r²SCAN+rVV10's structures, and not those methods' own minima or saddles. RPBE has no dispersion term, so can put a state that dispersion binds, as it does a large adsorbed molecule, far too high.", "search": "Paths were searched with the potential PET-MAD (PET-MAD-S 1.6, learned from r²SCAN without spin), with D3(BJ) added. From 2 choices of reacting atoms it relaxed 112 poses with the bonds half made, tried to climb from 16 of them to saddles, and drove the bonds from 10 other starts, and found 10 paths, repeats included. One of the lowest paths was then tried in DFT. A lower path, or another reaction altogether, may exist. Any barrier between the gas and the path's start wasn't searched for in DFT.", "clusters": "A value “on a cluster” is the slab's in HSE06-D3(BJ), plus the named method's less HSE06-D3(BJ)'s on C3H21Ge9In, which is cut from each structure around the reacting atoms, with H on its 12 cut bonds. A gas is its own cluster. Those runs are our DFT code's, all-electron and scalar-relativistic, with the functionals in x2c-TZVPPall with added diffuse functions, and with no counterpoise correction. Whatever the cluster leaves out, such as most of a molecule's binding by dispersion, stays the hybrid's. As a test of the cut, the change from r²SCAN+rVV10 to HSE06-D3(BJ) in the reaction energy differs by 0.09 eV between cluster and slab, or 3% of that value.", "zero_point_terms": "They are harmonic, from the vibrations of 19 atoms at and around the reacting bonds, with all the others held. Each is for r²SCAN+rVV10's own states, and needn't suit a method whose value is between others."}, "known_errors": ["This sort of step missed our check against measurements. Against 3 measured activation energies of hydrides' and HCl's sticking on Si(001) and Ge(001), with zero-point terms added and the lowest of our mechanisms for each, r²SCAN+rVV10 was off by 0.33 eV on average (98% of their mean size), and too low in each. On the same structures the error was 0.26 eV (77%) in HSE06-D3(BJ), 0.21 eV (62%) in rev-vdW-DF2, 0.19 eV (57%) in RPBE. An apparent activation energy of sticking is only a rough measure of the saddle's energy from the gas.", "In 94 random steps of this kind, a second search with two to four times the tries found a path more than 0.1 eV lower, or one with no barrier, in 6, where barriers averaged 1.0 eV. Six slower ones hadn't ended, and neither search can find a mechanism that wasn't among its routes.", "On our structures, mostly of non-metals, VASP's single points repeated 133 of r²SCAN+rVV10's barriers to 0.008 eV on average (1% of their mean size), and 159 reaction energies to 0.012 eV (1%). A finer k-mesh moved such values by under 0.01 eV on average (under 1%), and by 0.17 eV at most.", "Energies are electronic ones, extrapolated to no smearing, with no zero-point, thermal or entropy terms and no spin–orbit coupling. They hold for this slab and coverage, and the slab's size wasn't varied for this case."], "reacting_bonds": {"site_and_mechanism": "In(CH₃)₂ goes to a surface Ge atom and CH₃ to the other", "bonds_to_form": ["In159–Ge12", "C160–Ge11"], "bonds_to_break": ["In159–C160"]}, "outcome": "No barrier was found along this path. DFT followed it downhill to the reacted state. It starts 0.33 eV below the reactants apart, with the gas's nearest atom 2.7 Å from one of the surface's. The gas can also stay whole, as the adsorbed complex, and the barrier from that is unknown.", "values": [{"quantity": "barrier from the path's start to its end", "definition": "No saddle was found, in r²SCAN+rVV10. The other methods didn't test that.", "eV": {"r²SCAN+rVV10": 0.0}}, {"quantity": "adsorption energy", "definition": "The energy of the adsorbed complex less that of the reactants apart. It's negative where the gas binds, before it reacts. Only places near the reacting sites were searched.", "eV": {"r²SCAN+rVV10": -0.83, "HSE06-D3(BJ)": -0.92, "rev-vdW-DF2": -0.65, "RPBE": 0.19, "ωB97M-V on a cluster": -0.85}, "agreement": "The slab's 3 methods with dispersion agree on the sign, and span 0.27 eV, or 33% of r²SCAN+rVV10's value. RPBE, without dispersion, has the opposite sign to r²SCAN+rVV10.", "zero_point_term_to_add_eV": {"r²SCAN+rVV10": 0.03}}, {"quantity": "reaction energy", "definition": "The energy of the path's end less that of the reactants apart. It's negative where the step releases energy. The product is the minimum in which this path ends, and may not be the lowest.", "eV": {"r²SCAN+rVV10": -2.53, "HSE06-D3(BJ)": -2.68, "rev-vdW-DF2": -2.13, "RPBE": -1.45, "ωB97M-V on a cluster": -2.63}, "agreement": "The slab's 3 methods with dispersion agree on the sign, and span 0.55 eV, or 22% of r²SCAN+rVV10's value. RPBE, without dispersion, has the same sign as r²SCAN+rVV10.", "zero_point_term_to_add_eV": {"r²SCAN+rVV10": 0.08}}], "states": {"about": "All of these are r²SCAN+rVV10's, unless a key names another method. An atom's number is its place in the cell, and a bonded neighbour is any atom within about 1.3 times the sum of the covalent radii, which at a saddle can be a mere contact. Energies count from the surface before the step, with any arriving gas far away. Bader's charges are left out where their basins were doubtful, and on a slab with covalent bonds between like atoms, where their signs can mislead. Löwdin's are on another scale, and are too positive by the electrons that their orbitals miss, as their mean shows. A slab's gap and edges are those of the whole thin slab at its k-points, surface states and underside included, so they aren't the material's own. Those points omit Γ, so they can overstate even the slab's gap, and serve only to compare states. Where a molecule has no bound empty level, its LUMO is a state of its box. The dipole is the whole cell's, and is positive where its positive end is on top.", "in_order": [{"state": "the surface before the step", "is": "a minimum", "bonded_neighbours_Å": {"Ge11": "Ge23 2.43, Ge27 2.44, Ge12 2.50", "Ge12": "Ge11 2.50, Ge28 2.52, Ge24 2.52"}, "loewdin_charges_e": {"Ge11": 0.21, "Ge12": -0.1, "mean of all atoms": 0.03}, "gap_eV": {"r²SCAN+rVV10": 1.12, "HSE06-D3(BJ)": 1.5}, "band_edges_from_the_vacuum_eV": {"r²SCAN+rVV10": {"highest_filled": -5.08, "lowest_empty": -3.97}, "HSE06-D3(BJ)": {"highest_filled": -5.24, "lowest_empty": -3.74}}, "dipole_e_Å": 0.15}, {"state": "the arriving gas", "is": "a molecule of InC₃H₉", "lengths_Å": {"In159–C160": 2.17}, "bonded_neighbours_Å": {"In159": "C168 2.17, C164 2.17, C160 2.17", "C160": "H162 1.09, H163 1.09, H161 1.09, In159 2.17"}, "loewdin_charges_e": {"In159": 1.01, "C160": -0.81, "mean of all atoms": 0.03}, "homo_lumo_gap_eV": {"r²SCAN+rVV10": 4.76, "HSE06-D3(BJ)": 5.4}}, {"state": "the adsorbed complex", "is": "a minimum off the path, the lowest that was found with the gas whole, which may lie at another site", "energy_eV": -0.83, "lengths_Å": {"In159–C160": 2.18, "In159–Ge11": 2.86, "H171–Ge26": 3.15}, "bonded_neighbours_Å": {"Ge11": "Ge12 2.49, Ge23 2.49, Ge27 2.49, In159 2.86", "Ge26": "Ge41 2.44, Ge10 2.45, Ge14 2.45, Ge42 2.48", "In159": "C160 2.18, C164 2.20, C168 2.20, Ge11 2.86", "C160": "H163 1.09, H161 1.09, H162 1.09, In159 2.18", "H171": "C168 1.09"}, "loewdin_charges_e": {"Ge11": -0.07, "Ge26": 0.01, "In159": 0.77, "C160": -0.79, "H171": 0.16, "mean of all atoms": 0.03}, "gap_eV": {"r²SCAN+rVV10": 1.03, "HSE06-D3(BJ)": 1.42}, "dipole_e_Å": -0.16, "other_bonds_since_the_reactants": "Ge11–In159 formed"}, {"state": "the path's start", "is": "no minimum, but the point from which DFT's free relaxation began, as the potential's search placed it", "energy_eV": -0.33, "lengths_Å": {"In159–Ge12": 4.28, "C160–Ge11": 3.91, "In159–C160": 2.18}}, {"state": "the path's end", "is": "a minimum", "energy_eV": -2.53, "lengths_Å": {"In159–Ge12": 2.62, "C160–Ge11": 1.97, "In159–C160": 4.64}, "bonded_neighbours_Å": {"Ge11": "C160 1.97, Ge27 2.45, Ge23 2.46, Ge12 2.52", "Ge12": "Ge24 2.46, Ge28 2.46, Ge11 2.52, In159 2.62", "In159": "C164 2.16, C168 2.17, Ge12 2.62", "C160": "H163 1.09, H162 1.09, H161 1.09, Ge11 1.97"}, "loewdin_charges_e": {"Ge11": 0.31, "Ge12": -0.15, "In159": 0.79, "C160": -0.68, "mean of all atoms": 0.03}, "gap_eV": {"r²SCAN+rVV10": 1.77, "HSE06-D3(BJ)": 2.16}, "dipole_e_Å": 0.51}]}, "structures": {"about": "Positions in Å of the reacting groups and the atoms that hold them, with the vacuum along +z. The slab is periodic in its plane, so two bonded atoms may be printed a cell apart. The minima and saddles are r²SCAN+rVV10's.", "the path's start": "Ge11 9.06 8.00 14.99; Ge12 11.44 8.00 15.77; Ge23 8.08 5.96 14.09; Ge24 11.88 6.10 14.16; Ge27 8.08 10.04 14.09; Ge28 11.88 9.90 14.16; In159 9.41 7.80 19.54; C160 7.66 8.68 18.57; H161 7.13 7.99 17.92; H162 6.98 8.96 19.39; H163 7.89 9.60 18.03; C164 10.64 9.08 20.79; H165 10.17 9.09 21.78; H166 11.65 8.69 20.90; H167 10.68 10.10 20.43; C168 9.61 5.64 19.63; H169 10.21 5.36 20.49; H170 8.62 5.19 19.71; H171 10.09 5.25 18.73", "the path's end": "Ge11 8.77 8.00 15.37; Ge12 11.29 8.00 15.42; Ge23 8.13 6.02 14.08; Ge24 11.87 6.03 14.06; Ge27 8.13 9.99 14.08; Ge28 11.88 9.97 14.07; In159 12.64 7.97 17.67; C160 8.03 8.00 17.20; H161 6.94 8.03 17.15; H162 8.34 7.09 17.72; H163 8.39 8.87 17.74; C164 12.50 9.62 19.06; H165 12.49 9.25 20.08; H166 13.37 10.26 18.92; H167 11.60 10.21 18.88; C168 13.92 6.24 17.90; H169 14.83 6.49 18.45; H170 13.38 5.46 18.44; H171 14.19 5.85 16.91"}, "run_times": ["relaxations with the learned potential PET-MAD and D3(BJ) (158 atoms): 27 s on 8 vCPUs (Intel Xeon).", "search for the step's paths with the learned potential PET-MAD and D3(BJ) (171 atoms): 4,540 s on 16 vCPUs (AMD EPYC).", "r²SCAN+rVV10 relaxation in our DFT code, with the learned potential PET-MAD choosing the steps, 3 runs (158 to 171 atoms): 108 to 743 s each on 16 vCPUs (AMD EPYC, Intel Xeon).", "r²SCAN+rVV10 single point in our DFT code, with a search for lower electronic states, 5 runs (158 to 171 atoms): 299 to 455 s each on 16 vCPUs (AMD EPYC, Intel Xeon).", "r²SCAN+rVV10 relaxation of a molecule in our DFT code, with the learned potential PET-MAD choosing the steps (13 atoms): 17 s on 8 vCPUs (AMD EPYC).", "r²SCAN+rVV10 single point of a molecule in our DFT code, with a search for lower electronic states (13 atoms): 26 s on 8 vCPUs (AMD EPYC).", "r²SCAN+rVV10 search for saddles and their ends in our DFT code, with the learned potential PET-MAD choosing the steps (171 atoms): 1,181 s on 16 vCPUs (AMD EPYC).", "rev-vdW-DF2 single point of a molecule in our DFT code, with a search for lower electronic states (13 atoms): 21 s on 8 vCPUs (AMD EPYC).", "RPBE single point of a molecule in our DFT code, with a search for lower electronic states (13 atoms): 12 s on 8 vCPUs (AMD EPYC).", "HSE06-D3(BJ) single point of a molecule in our DFT code, with a search for lower electronic states (13 atoms): 28 s on 8 vCPUs (AMD EPYC).", "rev-vdW-DF2 single point in our DFT code, with a search for lower electronic states (158 atoms): 143 s on 16 vCPUs (AMD EPYC).", "RPBE single point in our DFT code, with a search for lower electronic states (158 atoms): 138 s on 16 vCPUs (AMD EPYC).", "HSE06-D3(BJ) single point in our DFT code, with a search for lower electronic states (158 atoms): 40 s on one H200.", "rev-vdW-DF2 single points on 2 structures in our DFT code, with a search for lower electronic states (171 atoms): 868 s on 16 vCPUs (Intel Xeon).", "RPBE single points on 2 structures in our DFT code, with a search for lower electronic states (171 atoms): 423 s on 16 vCPUs (AMD EPYC).", "HSE06-D3(BJ) single points on 2 structures in our DFT code, with a search for lower electronic states (171 atoms): 88 s on one H100.", "r²SCAN+rVV10 force constants by finite differences in our DFT code, 3 runs (158 to 171 atoms): 803 to 7,429 s each on 16 vCPUs (AMD EPYC, Intel Xeon).", "r²SCAN+rVV10 force constants by finite differences in our DFT code (13 atoms): 400 s on 8 vCPUs (AMD EPYC).", "single points of a molecule or a capped cluster in HSE06-D3(BJ), ωB97M-V, r²SCAN+rVV10, in a triple-zeta basis, in our DFT code, 2 runs (13 to 21 atoms): 10 to 26 s each on 8 vCPUs (AMD EPYC).", "single points of a molecule or a capped cluster in HSE06-D3(BJ), ωB97M-V, r²SCAN+rVV10, in a triple-zeta basis, in our DFT code, 2 runs (34 atoms): 98 to 111 s each on 16 vCPUs (Intel Xeon)."]}